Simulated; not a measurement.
{"formula": "Ca3V2O8", "space_group": "C2/m", "property": "core-level shift in X-ray photoemission", "of": {"line": "V 2p", "reference": "vanadium, in space group 229"}, "method": {"name": "r²SCAN without spin–orbit coupling, with a core electron taken out of one atom in a supercell of 52 atoms, and the valence electrons relaxed (ΔSCF). Our own script subtracts the reference crystal's result", "program": "VASP 6.6.1, with our DFT code and pydefect 0.10.1 for a charged supercell's images", "known_error": "In our tests on 16 lines of oxides with a gap, 11 shifts were 0.4 to 1.5 eV above the measured ones, by 1.1 on average, and the others, which were Ti's and those of the narrow-gap Bi₂O₂Se, were up to 0.8 below them."}, "notes": ["The hole leaves the supercell charged. The screening part includes a correction of +0.64 eV for its periodic images, with the electrons' permittivity of 3.6 to 3.8 that our DFT code gives in r²SCAN.", "Counted from the valence band's top, as the known error's measurements of such crystals are too, a shift tells as much of that top as of the atom's charge. Counted from the Fermi level, as most spectra are, the line would lie higher by up to that top's real distance from the conduction band. The top is r²SCAN's, whose error differs between kinds of state, so a small shift between two crystals with unlike tops may be the functional's.", "A positive shift is a higher binding energy than the reference's. The initial-state part is from the level's depth in the ground state, and the screening part is positive where the hole is screened less well than in the reference. Satellites, vibrations and surfaces are left out.", "The level's depth is from the crystal's own cell, and the screening part from two runs of the supercell with the same settings, with the hole and without. There the hole's atom is a species of its own, and the others may have softer PAW files.", "The reference was calculated at its measured structure.", "The remaining notes are on the crystal's structure and ground state.", "In our tests on thirteen oxides of pentavalent V, the gap in r²SCAN was from 13% narrower than the measured one to 30% wider, and more often wider."], "structure": {"cell": {"a": 9.819, "b": 5.498, "c": 6.838, "beta": 114.37}, "sites": [["Ca", "2a", 0, 0, 0], ["Ca", "4i", 0.1763, 0, 0.5851], ["V", "4i", 0.3943, 0, 0.2079], ["O", "4i", 0.2577, 0, 0.3055], ["O", "4i", 0.3177, 0, 0.9387], ["O", "8j", -0.0013, 0.2407, 0.2947]], "relaxed_in": "r²SCAN", "starting_structure": "a calculated one from the Materials Project"}, "values": {"binding_energy_from_the_valence_band_top_eV": 514.2, "binding_energy_shift_eV": 2.1, "initial_state_part_eV": -0.14, "screening_part_eV": 2.23, "counted_from": "the valence band's top", "reference_counted_from": "the Fermi level"}, "ground_state": {"method": "r²SCAN", "program": "our DFT code", "energy_above_hull_meV_per_atom": 0, "magnetic_order": "none"}, "run_times": {"this_property": ["Our DFT code, r²SCAN DFPT permittivity and Born charges with their ground state (13 atoms, 60 k-points): 1.7 min on 16 vCPUs (AMD EPYC).", "pydefect, image-charge correction: 2 s on 4 vCPUs (AMD EPYC).", "Its runs, timed or not, include those on its reference."]}}